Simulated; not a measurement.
{"material": "amorphous Sb₄₃Ge₂₅Te₃₂", "family": "infrared chalcogenide glasses", "design": {"base": "Sb", "second": "Ge", "second_percent": 25, "third": "Te", "third_percent": 32, "fourth": null, "fourth_percent": 0}, "nominal_atomic_percent": {"Ge": 25.0, "Sb": 43.0, "Te": 32.0}, "method": "One cell of this glass, which learned potentials quenched from the melt and DFT then relaxed. One cell's values scatter about the glass's. The melts were cooled under a load, which was chosen to bring six trial glasses near their measured densities. So fast a quench leaves more disorder than a real glass has, and the composition may really crystallise or unmix. VASP then calculated the cells in r²SCAN+rVV10 at one k-point, without spin. A cell counts as relaxed if no force is over 0.15 eV/Å. A learned potential proposes how the ions follow a strain or a field, and directions in which it slides are pinned. That can leave one cell's modulus a fifth too high. The moduli are Voigt's averages, an upper bound. Neighbours are counted within 0.4 Å of the sum of their covalent radii but not across four-membered rings, and their means are over the atoms. The mean bond length averages each kind of bond's median. The formation energy is from the elements' crystals and molecules, whose runs had their own cutoff and k-meshes, with no correction. The electrons' responses are plain r²SCAN's. The spectrum is of independent electrons on a finer mesh, with the empty bands raised by HSE06's shift. Tauc's line is fitted where α is 100,000 to 400,000 per cm. The index is at 1550 nm, from that spectrum alone. The index leaves out the defects' absorption, below the Tauc gap or under 0.25 eV in r²SCAN. A nearly gapless cell's index can be a fifth from the others'.", "check_against_measurements": {"summary": "Against measurements on chalcogenide films and glasses, this method's mean error, and its root-mean-square error in a change, were: density 3% low and 4% (32 cases, and 1 with no value); Young's modulus 14% low and 20% (32 cases); index 7% high and 11% (18 cases); dielectric constant κ 4% high and 24% (8 cases, and 2 with no value); Tauc gap 22% low and 29% (27 cases). Over amorphous materials of all sorts, they were 1% high and 2% for 50 bond lengths, and 1% high and 13% for 53 coordination numbers. Between like materials the Tauc gap did no better than predicting no change. There were too few cases to judge dielectric constant κ. No formation energy or thermal conductivity was compared.", "properties": {"density": {"bar": "met", "least_change_taken_as_resolved": "10%"}, "Young's modulus": {"bar": "missed, with an error in a change of 20%, against a bar of 13% and 44% for predicting no change", "least_change_taken_as_resolved": "22%"}, "refractive index": {"bar": "missed, with an error in a change of 11%, against a bar of 3.5% and 22% for predicting no change", "least_change_taken_as_resolved": "13%"}, "mean bond length": {"bar": "missed, with an error in a change of 2.7% among films, against a bar of 2% and 22% for predicting no change", "least_change_taken_as_resolved": "4%"}, "mean coordination number": {"bar": "missed, with an error in a change of 13% (15% among films), against a bar of 10% and 69% for predicting no change", "least_change_taken_as_resolved": "17%"}}, "failed": {"Tauc gap, between like materials": "an error in a change of 29%, against a bar of 9% and 24% for predicting no change"}}, "atoms_in_the_cell": {"Ge": 25, "Sb": 44, "Te": 32}, "density_g_per_cm3": 5.881, "youngs_modulus_gpa": 31.738, "mean_coordination": 2.95, "mean_bond_length_angstrom": 2.793, "formation_energy_ev_per_atom": 0.085, "refractive_index": 5.818, "tauc_gap_ev": 0.3, "bulk_modulus_gpa": 22.516, "shear_modulus_gpa": 12.544, "hse06_gap_between_levels_at_gamma_ev": 0.617, "failures": ["It gave no response to a field. The electrons didn't reach self-consistency."], "structure_from_the_learned_potential": {"cubic_cell_side_angstrom": 14.575, "positions_angstrom": {"Ge": [[10.966, 10.891, 12.597], [2.28, 12.983, 9.186], [7.327, 7.033, 11.595], [10.19, 7.197, 6.625], [2.736, 1.831, 9.796], [11.047, 10.855, 7.557], [12.94, 13.833, 0.01], [1.233, 14.001, 5.342], [0.682, 7.256, 10.445], [2.7, 9.079, 2.42], [6.449, 0.839, 4.413], [7.602, 10.1, 6.212], [4.084, 4.146, 12.892], [3.115, 1.921, 1.36], [10.317, 1.069, 11.223], [10.621, 0.105, 0.198], [13.755, 7.878, 12.301], [6.71, 9.664, 2.357], [6.934, 9.54, 14.278], [5.594, 2.96, 5.336], [8.372, 14.123, 11.619], [12.783, 12.582, 12.508], [0.985, 4.843, 10.578], [7.909, 1.801, 2.601], [3.718, 5.605, 4.506]], "Sb": [[0.493, 8.452, 0.028], [4.83, 5.805, 10.789], [8.352, 13.327, 14.165], [10.664, 10.451, 3.721], [2.965, 7.439, 6.338], [1.131, 11.266, 0.128], [12.781, 5.484, 12.982], [8.162, 1.133, 7.327], [8.83, 4.353, 2.16], [4.47, 11.591, 5.388], [9.125, 4.847, 9.855], [11.896, 1.754, 4.645], [10.28, 2.388, 8.899], [11.589, 8.812, 11.08], [8.598, 3.896, 13.802], [4.508, 12.968, 1.588], [0.031, 5.764, 4.026], [2.56, 0.17, 13.97], [0.786, 5.247, 6.84], [14.309, 7.73, 7.997], [12.006, 14.336, 6.846], [13.384, 3.351, 10.268], [11.023, 2.387, 13.461], [3.922, 0.496, 3.44], [6.135, 14.376, 10.057], [3.108, 8.192, 10.876], [9.692, 10.271, 0.308], [0.253, 0.818, 10.083], [7.731, 5.359, 7.304], [4.819, 3.957, 0.923], [12.961, 3.636, 7.403], [5.127, 10.305, 9.313], [6.091, 3.051, 7.96], [9.99, 6.292, 12.802], [12.714, 6.407, 1.13], [3.11, 7.636, 13.671], [9.963, 7.387, 0.864], [0.597, 2.739, 1.865], [12.032, 13.771, 10.28], [4.233, 1.575, 12.026], [3.027, 4.329, 8.932], [14.488, 1.415, 13.899], [11.659, 3.895, 2.162], [14.494, 1.128, 7.245]], "Te": [[3.674, 0.339, 7.866], [13.143, 11.631, 1.375], [12.074, 9.061, 5.783], [1.468, 4.49, 13.157], [4.194, 10.179, 14.391], [13.095, 10.451, 9.342], [14.321, 0.416, 3.262], [2.934, 3.18, 5.148], [11.849, 6.347, 8.684], [10.095, 0.188, 2.781], [7.153, 3.249, 11.142], [2.994, 5.983, 1.98], [6.293, 5.309, 4.299], [2.407, 11.759, 3.258], [9.238, 12.164, 5.442], [4.814, 8.931, 4.2], [2.606, 10.82, 7.484], [13.555, 12.342, 5.601], [0.53, 11.576, 11.961], [6.841, 12.228, 3.056], [9.287, 3.025, 5.51], [9.057, 9.077, 8.266], [6.647, 6.903, 14.226], [4.236, 12.415, 11.119], [5.656, 7.264, 7.955], [6.74, 1.019, 0.267], [9.651, 12.063, 10.525], [11.789, 5.658, 4.423], [6.686, 12.368, 7.975], [7.182, 9.724, 11.466], [0.837, 8.481, 4.449], [8.589, 8.498, 3.965]]}}, "structure_relaxed_by_dft": {"cubic_cell_side_angstrom": 14.703, "positions_angstrom": {"Ge": [[11.042, 11.005, 12.668], [2.288, 13.136, 9.221], [7.266, 7.017, 11.668], [10.295, 7.2, 6.594], [2.686, 1.823, 9.908], [11.102, 10.842, 7.645], [13.109, 13.994, 0.008], [1.162, 13.993, 5.559], [0.723, 7.272, 10.553], [2.8, 9.208, 2.475], [6.533, 0.788, 4.556], [7.695, 10.235, 6.362], [3.962, 4.077, 12.979], [3.119, 1.885, 1.437], [10.533, 1.083, 11.292], [10.768, 0.159, 0.199], [13.954, 8.091, 12.384], [6.807, 9.706, 2.385], [7.066, 9.581, 14.242], [5.643, 2.962, 5.427], [8.535, 14.347, 11.666], [12.822, 12.764, 12.604], [0.842, 4.836, 10.757], [7.955, 1.668, 2.673], [3.632, 5.701, 4.62]], "Sb": [[0.649, 8.513, 14.699], [4.8, 5.701, 10.758], [8.519, 13.481, 14.191], [10.717, 10.53, 3.876], [2.827, 7.856, 6.538], [1.133, 11.326, 14.7], [12.792, 5.711, 12.967], [7.969, 1.016, 7.804], [8.954, 4.207, 2.697], [4.557, 11.7, 5.35], [9.172, 4.922, 9.98], [11.996, 1.714, 4.456], [10.223, 2.402, 8.98], [11.848, 9.025, 11.065], [8.93, 4.065, 13.927], [4.737, 13.207, 1.555], [0.067, 5.997, 3.981], [2.531, 0.16, 14.108], [0.69, 5.239, 6.813], [0.15, 7.813, 7.977], [12.118, 14.568, 6.747], [13.433, 3.292, 10.301], [11.303, 2.436, 13.528], [4.058, 0.473, 3.522], [6.369, 14.593, 10.027], [3.193, 8.114, 11.021], [9.764, 10.337, 0.289], [0.204, 0.765, 9.932], [7.778, 5.429, 7.381], [4.834, 3.873, 0.853], [12.912, 3.892, 7.514], [4.959, 10.473, 9.543], [6.104, 3.169, 8.057], [10.037, 6.533, 12.796], [12.688, 6.459, 0.985], [3.338, 7.773, 13.862], [9.897, 7.438, 0.827], [0.608, 2.732, 2.01], [12.125, 13.81, 10.277], [4.174, 1.493, 12.143], [2.804, 4.346, 9.052], [14.695, 1.542, 14.039], [11.806, 3.929, 2.039], [14.655, 1.252, 7.106]], "Te": [[3.719, 0.386, 7.948], [13.284, 11.633, 1.218], [12.213, 9.08, 5.865], [1.34, 4.449, 13.357], [4.453, 10.332, 14.558], [13.322, 10.722, 9.364], [14.531, 0.315, 3.27], [2.979, 3.182, 5.251], [11.839, 6.332, 8.699], [10.201, 0.06, 2.806], [7.331, 3.396, 11.694], [3.09, 5.864, 1.973], [6.251, 5.338, 4.392], [2.543, 11.882, 3.21], [9.381, 12.303, 5.639], [4.902, 8.999, 4.296], [2.604, 10.984, 7.43], [13.577, 12.419, 5.68], [0.383, 11.66, 11.932], [6.958, 12.31, 3.109], [9.481, 3.165, 5.377], [9.16, 9.005, 8.339], [6.77, 6.946, 14.381], [3.968, 12.482, 11.276], [5.642, 7.257, 8.203], [6.807, 0.884, 0.346], [9.707, 12.156, 10.571], [11.979, 5.696, 4.362], [6.681, 12.373, 8.215], [7.25, 9.76, 11.513], [0.851, 8.744, 4.455], [8.646, 8.609, 4.142]]}}, "run_times": ["melt and quench on a learned NEP in LAMMPS, and an anneal on PET-MAD-S 1.6, 6 runs (97 to 101 atoms): 701 to 969 s each on 4 vCPUs (AMD EPYC, Intel Xeon).", "r²SCAN+rVV10 relaxation in VASP, 6 runs (97 to 101 atoms): 602 to 1,014 s each on 16 vCPUs (AMD EPYC, Intel Xeon).", "r²SCAN response to a field in VASP, with no result, 2 runs: 88 to 14,762 s each on 16 vCPUs (AMD EPYC).", "r²SCAN+rVV10 elastic constants in VASP, 6 runs (97 to 101 atoms): 715 to 2,051 s each on 16 vCPUs (AMD EPYC).", "HSE06 levels in VASP, 4 runs (97 to 101 atoms): 155 to 198 s each on 16 vCPUs (AMD EPYC, Intel Xeon).", "r²SCAN optical spectrum in VASP, 4 runs (97 to 101 atoms): 402 to 899 s each on 16 vCPUs (AMD EPYC, Intel Xeon).", "r²SCAN response to a field in VASP, 2 runs (99 atoms): 4,125 to 10,019 s each on 16 vCPUs (AMD EPYC).", "r²SCAN+rVV10 force constants in VASP, 2 runs (99 atoms): 663 to 665 s each on 16 vCPUs (AMD EPYC)."]}